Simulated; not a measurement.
{"formula": "RbPdPSe4", "space_group": "I4/mcm", "property": "refractive index and optical absorption", "method": {"name": "r²SCAN+rVV10 by independent particles, moved to HSE06's gap, without excitons, local fields, phonons or spin–orbit coupling", "program": "dft", "known_error": "In our tests on 54 crystals with direct gaps over 1.2 eV, it missed the refractive index measured below the gap by 3% on average, while Abbe numbers were about a quarter too high, and absorption near the edge was often only half the measured."}, "notes": ["The onsets share the error of HSE06's gap. In our tests on nine compounds of Pd, Pt or Ir without moments, none an oxide, fluoride or chloride, HSE06 missed the measured gap by 0.3 eV on average, either way.", "Coordinates of k are in the reciprocal axes of the conventional cell.", "The remaining notes are on the crystal's structure and ground state.", "The gap in r²SCAN+rVV10 is typically 20 to 30% too narrow, by our tests."], "structure": {"cell": {"a": 8.287, "c": 13.021}, "sites": [["Rb", "4a", 0, 0, 0.25], ["Pd", "4d", 0, 0.5, 0], ["P", "4b", 0, 0.5, 0.25], ["Se", "16l", 0.1421, 0.6421, 0.1377]], "relaxed_in": "r²SCAN+rVV10", "starting_structure": "a calculated one, made by putting other elements into a structure from the Materials Project or the Crystallography Open Database and relaxing it with the learned potential PET-OMat"}, "values": {"refractive_index_at_long_wavelengths": 2.27, "electronic_permittivity": 5.14, "refractive_index_at_589_nm": 2.46, "refractive_index_at_589_nm_by_polarisation": {"across c": 2.2, "along c": 2.9}, "birefringence_at_long_wavelengths": 0.505, "birefringence_at_589_nm": 0.699, "abbe_number": null, "onset_of_direct_absorption_at_1_per_μm_eV": 2.83, "onset_above_band_gap_eV": 0.69, "onset_of_direct_absorption_at_10_per_μm_eV": 3.05, "direct_absorption_at_589_nm_per_μm": 0, "efficiency_of_an_ideal_solar_cell_0.5_μm_thick_by_direct_absorption_percent": 6.0}, "ground_state": {"method": "r²SCAN+rVV10", "program": "dft", "energy_above_hull_meV_per_atom": 15, "magnetic_order": "none"}, "notes_on_the_results": {"notes": ["Every transition is moved up by 0.85 eV, which makes the least direct gap 2.39 eV, as in HSE06. The band gap in HSE06 is 2.15 eV, and without phonons nothing is absorbed between the two.", "The transition across r²SCAN+rVV10's least direct gap, at the zone-boundary point k = (0.5, 0.5, 0), is forbidden or nearly so: its Kane energy 2|p|²/m is under 0.01 eV. The first transition at that point whose mean Kane energy is 1 eV or more lies 0.66 eV higher.", "Direct absorption that is under 1 per μm, but can still matter in a thick piece, begins at the least direct gap of 2.39 eV.", "The polarisations' onsets lie close together: their spread, from where one reaches 1 per μm to where all do, is 0.06 eV.", "Up to 9 eV, the mean ε₂, smoothed by 0.1 eV, has 5 peaks, of which the lowest in energy and the most prominent are 5.5 at 3.9 eV, 6.1 at 4.4 eV, 4.2 at 5.4 eV and 5.9 at 8.1 eV.", "The mean index rises by 0.2133 from 656 to 486 nm, for an Abbe number of 6.8, which doesn't count, since the crystal absorbs at or near those wavelengths.", "Sunlight (AM1.5G) offers 11.5 mA/cm² above the band gap of 2.15 eV, of which a film 500 nm thick on a mirror, with no reflection at its front, absorbs 3.6 by direct transitions. With only the radiative loss of a perfect absorber with that gap, a film's efficiency would be 6.0%."]}, "run_times": {"this_property": ["HSE06 single point with band energies (14 atoms, 32 k-points, bands at 2 k-points): 49 s on 16 vCPUs (Intel Xeon).", "r²SCAN+rVV10 single point with independent-particle optics (14 atoms, 75 k-points, 184 bands, k·p interpolation between the k-points): 2.4 min on 4 vCPUs (Intel Xeon).", "r²SCAN+rVV10 single point with independent-particle optics (14 atoms, 75 k-points, 1 k-point for the optics, 38 empty bands): 72 s on 4 vCPUs (Intel Xeon).", "Together these used 27 vCPU-minutes."]}}